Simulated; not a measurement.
{"material": "amorphous Hf₂Tb₂O₇ on monolayer MoS₂", "family": "amorphous insulators on monolayer channels", "design": {"channel": "MoS2", "host": "Hf", "guest": "Tb", "share": 0.5, "nitrogen": 0}, "what": "one periodic stack of amorphous Hf₂Tb₂O₇ and monolayer MoS₂, with two interfaces", "formula": "Hf20Mo12Tb20H8O74S24", "method": "A stack is periodic, with one perfect trigonal prismatic sheet of 12 formula units between the two faces of a film of the insulator. The film was melted and quenched alone by the learned potential PET-MAD, with every mass set to 25 u, and four hydrogens on each face, which extra anions balance (two H₂O in an oxide). Restraints kept it within 21 Å, the anions apart, and each hydrogen on an anion near its face. That potential, with D3's dispersion, laid the sheet on the film and set the stack's height. Then r²SCAN+rVV10 relaxed its atoms for up to about eight steps at Γ, and r²SCAN at one other k-point lined up the sheet and the film's middle by the potentials at their atoms. The insulator's edges are medians over 6 cells of the glass alone, which PET-MAD quenched and r²SCAN relaxed. They are from PBE0 with 1/ε∞ of exact exchange, in one snapshot of PET-MAD's zero-point and 300 K vibrations. The sheet is cut from the 2H crystal, as r²SCAN+rVV10 relaxes that. Its edges are the free sheet's in HSE06, each moved as spin–orbit coupling moves r²SCAN's. The code is our DFT code, but for the crystal, the spin–orbit shifts and the glass's ε∞, which are VASP's.", "check_against_measurements": {"summary": "This method failed its check, against 20 barriers for holes by photoemission on MoS₂ and WS₂ of one or more layers. A change of insulator was 1.31 eV off (root mean square), where 0.5 was allowed and predicting no change gives 1.28. The values were 1.0 eV off, and the worst, one each of TiO₂ and ZnO, 2.5 eV. Three changes of channel on silica were 0.95 eV off, against 0.57. Six conduction edges by internal photoemission were from 0.4 eV too low to 1.4 eV too high. These figures are from before hydrogen was tethered to the anions in the melt. The channel's gap, which the barrier for electrons subtracts, is unchecked, as are the density, the permittivity and the bonds.", "properties": {}}, "known_limit": "Where our DFT code holds a lanthanide's 4f shell in the core, it uses pslibrary's PAW files with an added f projector. That projector was set by agreement with VASP, so a repeat in VASP isn't wholly independent.", "caveats": ["The barriers rest on the dipoles of the film's faces, which the potential and the assumed amount of hydrogen set, and the standard errors leave that out. The potential feels no long-range field, and nothing keeps a film unpolarised. So a stack's barriers are for the film's middle, between faces whose own can differ by 2 eV. An insulator that is grown on a sheet may meet it quite differently, and its screening of the sheet's gap isn't included.", "A stack has a gap if r²SCAN gives it over 0.3 eV at its one k-point. The others are averaged in, and the mean is unsound if they are the majority.", "The learned potential treated Tb as Y. DFT has Tb with its 4f shell in the core, so the edges leave out any 4f levels.", "By our own rule, a cell is partly crystallised if its cations' strongest Bragg peak is over half a perfect crystal's. Glassy ones have 0.15 to 0.4 of it, and some lie between.", "The hybrid's gaps of these glasses can miss those of real films by about 2 eV either way. Silica's is 9.9 eV against a measured 8.9 (Afanas'ev and Stesmans, 2000).", "The quick quench leaves defects in some films, such as molecules of water, or silicon with under four anions."], "against_photoemission": "This very pair wasn't compared. In the check's Hf₀.₆₄Al₀.₃₆O₁.₈₂ on multilayer MoS₂, the barrier for holes is 0.34 eV below one group's measured value. In the check's HfO₂ on multilayer MoS₂, the barrier for holes is 0.19 eV above the median of 2 series of measurements (whose values span 0.2 eV). This design may miss by another amount.", "this_stack": {"electron_barrier_ev": 3.093, "hole_barrier_ev": 0.832, "r2scan_gap_at_one_k_point_ev": 1.936}, "mean_of_all_stacks": {"electron_barrier_ev": 3.179, "hole_barrier_ev": 0.745, "percent_with_a_gap": 100.0}, "partly_crystallised": false, "strongest_bragg_peak_of_the_cations": 0.381, "closest_pair_across_without_hydrogen": {"atoms": "S–O", "angstrom": 2.75}, "hydrogens_on_no_anion": 0, "oxygens_with_two_or_more_hydrogens": 0, "quench_ps": 14.1, "structure_from_learned_potential": {"lattice_angstrom": [[11.0, 0.0, 0.0], [-5.5, 9.526, 0.0], [0.0, 0.0, 24.808]], "sites_fractional": [["Mo", 0.1625, 0.6628, 0.0639], ["S", 0.8303, 0.3303, 0.9992], ["S", 0.8302, 0.3286, 0.1242], ["Mo", 0.3291, 0.9951, 0.0624], ["S", 0.9962, 0.6624, 0.0015], ["S", 0.9937, 0.6627, 0.1262], ["Mo", 0.1623, 0.162, 0.0623], ["S", 0.8286, 0.8294, 0.0001], ["S", 0.8286, 0.8318, 0.1243], ["Mo", 0.3298, 0.4953, 0.063], ["S", 0.9968, 0.1629, 0.9995], ["S", 0.9961, 0.1622, 0.1249], ["Mo", 0.4956, 0.8293, 0.0633], ["S", 0.163, 0.4968, 0.0012], ["S", 0.1627, 0.4945, 0.1253], ["Mo", 0.4935, 0.3257, 0.0612], ["S", 0.1622, 0.9947, 0.9996], ["S", 0.1627, 0.9961, 0.1253], ["Mo", 0.6614, 0.6626, 0.0626], ["S", 0.328, 0.329, 0.9994], ["S", 0.3303, 0.3281, 0.125], ["Mo", 0.8296, 0.9973, 0.062], ["S", 0.4949, 0.6629, 0.0002], ["S", 0.4964, 0.6627, 0.1259], ["Mo", 0.6619, 0.162, 0.0617], ["S", 0.3291, 0.828, 0.0008], ["S", 0.33, 0.8305, 0.1261], ["Mo", 0.8293, 0.4953, 0.0627], ["S", 0.4942, 0.16, 0.9986], ["S", 0.495, 0.1622, 0.1244], ["Mo", 0.9952, 0.8295, 0.0629], ["S", 0.6628, 0.4957, 0.9997], ["S", 0.6583, 0.491, 0.1235], ["Mo", 0.9964, 0.3281, 0.0623], ["S", 0.6609, 0.9943, 0.9996], ["S", 0.6634, 0.9972, 0.1252], ["Hf", 0.7497, 0.6559, 0.6138], ["Hf", 0.3893, 0.5441, 0.3471], ["O", 0.9182, 0.069, 0.3872], ["Tb", 0.1052, 0.7827, 0.6183], ["O", 0.1445, 0.7279, 0.4984], ["O", 0.0737, 0.7683, 0.2995], ["O", 0.7277, 0.3556, 0.4015], ["O", 0.6694, 0.4358, 0.7612], ["O", 0.2624, 0.2714, 0.7887], ["O", 0.1088, 0.2157, 0.4764], ["O", 0.576, 0.2221, 0.5335], ["Hf", 0.1273, 0.4837, 0.6595], ["O", 0.5296, 0.3036, 0.3208], ["O", 0.6754, 0.5599, 0.8614], ["Hf", 0.8908, 0.754, 0.2717], ["O", 0.2052, 0.4265, 0.5609], ["O", 0.975, 0.9718, 0.2538], ["Tb", 0.2176, 0.1736, 0.7065], ["O", 0.9945, 0.7465, 0.7686], ["O", 0.8029, 0.0893, 0.2899], ["Hf", 0.2299, 0.8446, 0.746], ["Hf", 0.9377, 0.6854, 0.4844], ["O", 0.5361, 0.1801, 0.6339], ["Tb", 0.6984, 0.5344, 0.3736], ["O", 0.375, 0.1131, 0.748], ["O", 0.9992, 0.0527, 0.7399], ["Hf", 0.059, 0.5766, 0.3165], ["O", 0.7208, 0.1136, 0.5803], ["O", 0.1411, 0.4934, 0.4541], ["O", 0.4976, 0.488, 0.5413], ["O", 0.9137, 0.0481, 0.551], ["O", 0.4362, 0.9479, 0.4871], ["O", 0.0698, 0.2633, 0.6587], ["Tb", 0.6996, 0.9166, 0.3665], ["O", 0.4375, 0.4368, 0.4054], ["Tb", 0.4229, 0.6168, 0.5932], ["Hf", 0.9296, 0.8531, 0.7185], ["O", 0.7514, 0.6616, 0.2176], ["Tb", 0.7149, 0.242, 0.3204], ["Tb", 0.2555, 0.9996, 0.4879], ["O", 0.4242, 0.8972, 0.7217], ["O", 0.4618, 0.6037, 0.7773], ["O", 0.7184, 0.9022, 0.4564], ["O", 0.1517, 0.6662, 0.9084], ["O", 0.0606, 0.5055, 0.2455], ["O", 0.9509, 0.3732, 0.346], ["Hf", 0.1053, 0.537, 0.5339], ["Tb", 0.7044, 0.3435, 0.8373], ["O", 0.7972, 0.3074, 0.6798], ["O", 0.7375, 0.6325, 0.4553], ["O", 0.1422, 0.9318, 0.6895], ["O", 0.5292, 0.8437, 0.6134], ["O", 0.0506, 0.4176, 0.737], ["Tb", 0.908, 0.5234, 0.7356], ["Tb", 0.2383, 0.4992, 0.7933], ["Tb", 0.4748, 0.9937, 0.5765], ["O", 0.9319, 0.756, 0.8897], ["Hf", 0.4742, 0.3055, 0.5778], ["O", 0.2108, 0.4644, 0.8762], ["Hf", 0.9312, 0.4109, 0.4266], ["O", 0.9173, 0.5142, 0.8274], ["O", 0.6871, 0.4507, 0.5999], ["O", 0.8102, 0.5359, 0.2983], ["O", 0.7343, 0.2045, 0.7826], ["Tb", 0.3096, 0.4021, 0.4832], ["O", 0.6645, 0.2736, 0.2359], ["Hf", 0.063, 0.7092, 0.8488], ["O", 0.6836, 0.7681, 0.5573], ["Hf", 0.0792, 0.8645, 0.3747], ["O", 0.2472, 0.3364, 0.3304], ["O", 0.9696, 0.4347, 0.5961], ["O", 0.9246, 0.7232, 0.5607], ["O", 0.878, 0.6622, 0.6722], ["Hf", 0.6276, 0.5828, 0.7869], ["O", 0.7169, 0.0037, 0.6868], ["O", 0.9077, 0.488, 0.4984], ["Tb", 0.6197, 0.4528, 0.2447], ["O", 0.487, 0.2285, 0.8617], ["O", 0.7373, 0.7683, 0.7546], ["O", 0.5878, 0.6408, 0.6543], ["Hf", 0.3606, 0.2398, 0.3648], ["O", 0.029, 0.886, 0.4524], ["Tb", 0.8969, 0.1836, 0.7266], ["O", 0.2219, 0.6621, 0.5943], ["Tb", 0.5768, 0.1325, 0.7161], ["O", 0.2065, 0.6881, 0.7951], ["O", 0.263, 0.963, 0.5748], ["O", 0.9755, 0.6227, 0.3966], ["O", 0.8648, 0.8776, 0.6428], ["Hf", 0.7523, 0.3042, 0.602], ["Hf", 0.9097, 0.0877, 0.4703], ["Hf", 0.6131, 0.7076, 0.4831], ["O", 0.3241, 0.5695, 0.6774], ["O", 0.5455, 0.5651, 0.3038], ["Tb", 0.5963, 0.1522, 0.4509], ["O", 0.3217, 0.2673, 0.6316], ["O", 0.2111, 0.9281, 0.8239], ["O", 0.4046, 0.1668, 0.4284], ["Tb", 0.127, 0.2039, 0.5787], ["O", 0.2484, 0.8807, 0.4009], ["O", 0.1685, 0.0647, 0.3471], ["O", 0.4105, 0.6516, 0.4983], ["Tb", 0.5333, 0.7706, 0.7092], ["Hf", 0.7472, 0.9539, 0.6072], ["Hf", 0.3204, 0.1403, 0.8203], ["O", 0.8385, 0.7839, 0.3444], ["O", 0.8373, 0.2198, 0.4621], ["O", 0.2471, 0.6196, 0.3452], ["Tb", 0.0338, 0.1566, 0.3174], ["O", 0.307, 0.2146, 0.5265], ["O", 0.6177, 0.0574, 0.3727], ["Tb", 0.3174, 0.7444, 0.4367], ["O", 0.5072, 0.714, 0.3963], ["O", 0.1196, 0.6632, 0.6901], ["H", 0.9792, 0.9929, 0.2158], ["H", 0.7129, 0.2678, 0.2044], ["H", 0.7834, 0.0572, 0.253], ["H", 0.0884, 0.5218, 0.2084], ["H", 0.1845, 0.5992, 0.9017], ["H", 0.2322, 0.4118, 0.9014], ["H", 0.7639, 0.6352, 0.8777], ["H", 0.945, 0.8413, 0.9052]]}, "structure_after_r2scan": {"lattice_angstrom": [[11.0, 0.0, 0.0], [-5.5, 9.526, 0.0], [0.0, 0.0, 24.808]], "sites_fractional": [["Mo", 0.1314, 0.6429, 0.0607], ["S", 0.7981, 0.3098, 0.9962], ["S", 0.7996, 0.3082, 0.1213], ["Mo", 0.2983, 0.9752, 0.0605], ["S", 0.9654, 0.6424, 0.9976], ["S", 0.9642, 0.6429, 0.1236], ["Mo", 0.1312, 0.1418, 0.0596], ["S", 0.7972, 0.8079, 0.9964], ["S", 0.7977, 0.8115, 0.1222], ["Mo", 0.2988, 0.4756, 0.06], ["S", 0.9656, 0.1423, 0.996], ["S", 0.9644, 0.1415, 0.1224], ["Mo", 0.4646, 0.8088, 0.0607], ["S", 0.1322, 0.4774, 0.9977], ["S", 0.1315, 0.4742, 0.1224], ["Mo", 0.4638, 0.3069, 0.0592], ["S", 0.1313, 0.9744, 0.997], ["S", 0.1304, 0.9753, 0.1229], ["Mo", 0.6314, 0.6427, 0.0602], ["S", 0.2977, 0.3085, 0.9965], ["S", 0.2982, 0.3079, 0.1226], ["Mo", 0.7979, 0.9758, 0.0589], ["S", 0.4649, 0.6427, 0.9971], ["S", 0.4649, 0.6418, 0.1234], ["Mo", 0.6304, 0.1418, 0.0593], ["S", 0.2984, 0.8089, 0.9981], ["S", 0.2983, 0.8091, 0.1239], ["Mo", 0.7988, 0.4763, 0.0602], ["S", 0.4631, 0.1401, 0.9964], ["S", 0.4649, 0.142, 0.1228], ["Mo", 0.9634, 0.8082, 0.06], ["S", 0.6318, 0.4757, 0.997], ["S", 0.6288, 0.4728, 0.1223], ["Mo", 0.9656, 0.3086, 0.0592], ["S", 0.6294, 0.9743, 0.9965], ["S", 0.6325, 0.9768, 0.1227], ["Hf", 0.7606, 0.6648, 0.6148], ["Hf", 0.3977, 0.5484, 0.3468], ["O", 0.9273, 0.0714, 0.3879], ["Tb", 0.113, 0.7868, 0.619], ["O", 0.1537, 0.7341, 0.4999], ["O", 0.0809, 0.7727, 0.3006], ["O", 0.7385, 0.3608, 0.4027], ["O", 0.6765, 0.4399, 0.7624], ["O", 0.2764, 0.2837, 0.7888], ["O", 0.1186, 0.2143, 0.4772], ["O", 0.5872, 0.2297, 0.5351], ["Hf", 0.1377, 0.4907, 0.6613], ["O", 0.54, 0.3095, 0.3224], ["O", 0.6887, 0.571, 0.8623], ["Hf", 0.8971, 0.7524, 0.2735], ["O", 0.2134, 0.4311, 0.5609], ["O", 0.9794, 0.9704, 0.2552], ["Tb", 0.2299, 0.1823, 0.707], ["O", 0.0058, 0.7543, 0.7698], ["O", 0.8105, 0.0941, 0.2902], ["Hf", 0.2408, 0.8531, 0.7463], ["Hf", 0.9461, 0.69, 0.4855], ["O", 0.5467, 0.1915, 0.6346], ["Tb", 0.703, 0.5366, 0.3759], ["O", 0.3857, 0.1211, 0.7492], ["O", 0.0108, 0.0592, 0.742], ["Hf", 0.0677, 0.5813, 0.3181], ["O", 0.7301, 0.1217, 0.5819], ["O", 0.151, 0.4979, 0.4553], ["O", 0.5098, 0.4989, 0.5399], ["O", 0.9207, 0.054, 0.5519], ["O", 0.4427, 0.9541, 0.4891], ["O", 0.0809, 0.271, 0.6601], ["Tb", 0.7076, 0.9175, 0.3672], ["O", 0.4478, 0.4415, 0.4044], ["Tb", 0.432, 0.6226, 0.5948], ["Hf", 0.9408, 0.8607, 0.7196], ["O", 0.7687, 0.6604, 0.215], ["Tb", 0.7241, 0.2462, 0.322], ["Tb", 0.2634, 0.0078, 0.4889], ["O", 0.4333, 0.9048, 0.7214], ["O", 0.4727, 0.6144, 0.78], ["O", 0.7282, 0.9046, 0.4572], ["O", 0.1481, 0.6598, 0.9095], ["O", 0.0728, 0.5213, 0.2458], ["O", 0.9613, 0.3775, 0.3469], ["Hf", 0.1166, 0.5446, 0.5353], ["Tb", 0.7148, 0.349, 0.8381], ["O", 0.8078, 0.3151, 0.6803], ["O", 0.7463, 0.636, 0.4575], ["O", 0.1525, 0.9397, 0.6904], ["O", 0.5395, 0.8501, 0.616], ["O", 0.0602, 0.4269, 0.7381], ["Tb", 0.9158, 0.5287, 0.7356], ["Tb", 0.2474, 0.5083, 0.7941], ["Tb", 0.4817, 0.9994, 0.5789], ["O", 0.9482, 0.7753, 0.8904], ["Hf", 0.4872, 0.3162, 0.5786], ["O", 0.207, 0.4588, 0.8775], ["Hf", 0.9417, 0.4159, 0.4279], ["O", 0.9279, 0.5228, 0.8274], ["O", 0.6995, 0.4612, 0.5998], ["O", 0.8168, 0.537, 0.2993], ["O", 0.7469, 0.2132, 0.7837], ["Tb", 0.318, 0.4083, 0.4831], ["O", 0.6666, 0.2718, 0.2363], ["Hf", 0.073, 0.7175, 0.8485], ["O", 0.692, 0.7755, 0.5591], ["Hf", 0.0876, 0.8697, 0.3758], ["O", 0.2569, 0.3413, 0.3304], ["O", 0.9815, 0.4495, 0.5982], ["O", 0.9332, 0.7317, 0.5609], ["O", 0.8905, 0.6718, 0.6726], ["Hf", 0.635, 0.5878, 0.7879], ["O", 0.7261, 0.0138, 0.6884], ["O", 0.9174, 0.4927, 0.4994], ["Tb", 0.6272, 0.4547, 0.2454], ["O", 0.4953, 0.236, 0.8636], ["O", 0.7477, 0.7719, 0.7559], ["O", 0.597, 0.6439, 0.6558], ["Hf", 0.3693, 0.2438, 0.3654], ["O", 0.0362, 0.89, 0.4529], ["Tb", 0.9087, 0.191, 0.7288], ["O", 0.2353, 0.6694, 0.5955], ["Tb", 0.5886, 0.1401, 0.7167], ["O", 0.2194, 0.6995, 0.7974], ["O", 0.2696, 0.9732, 0.5765], ["O", 0.9862, 0.627, 0.3975], ["O", 0.8738, 0.8866, 0.6447], ["Hf", 0.7634, 0.3135, 0.6026], ["Hf", 0.918, 0.0899, 0.4712], ["Hf", 0.6207, 0.7101, 0.4856], ["O", 0.3335, 0.5768, 0.6803], ["O", 0.5527, 0.5704, 0.3023], ["Tb", 0.6063, 0.1573, 0.4527], ["O", 0.3359, 0.2823, 0.6319], ["O", 0.2207, 0.9374, 0.8248], ["O", 0.4152, 0.1745, 0.4292], ["Tb", 0.1383, 0.2083, 0.5793], ["O", 0.2576, 0.8882, 0.4017], ["O", 0.177, 0.0691, 0.3476], ["O", 0.4197, 0.6608, 0.5002], ["Tb", 0.5447, 0.7787, 0.7104], ["Hf", 0.7565, 0.9623, 0.6087], ["Hf", 0.3306, 0.1493, 0.8211], ["O", 0.8432, 0.7833, 0.3458], ["O", 0.8489, 0.2246, 0.4629], ["O", 0.2563, 0.6251, 0.3455], ["Tb", 0.0421, 0.1601, 0.3176], ["O", 0.3209, 0.2256, 0.5273], ["O", 0.6269, 0.0609, 0.3741], ["Tb", 0.3278, 0.7504, 0.4376], ["O", 0.5145, 0.7142, 0.3975], ["O", 0.1323, 0.6725, 0.6919], ["H", 0.9788, 0.9901, 0.2172], ["H", 0.717, 0.263, 0.2061], ["H", 0.7887, 0.0606, 0.2536], ["H", 0.0868, 0.5171, 0.2079], ["H", 0.1767, 0.5893, 0.9028], ["H", 0.2446, 0.4169, 0.9012], ["H", 0.7779, 0.6464, 0.8779], ["H", 0.9499, 0.8625, 0.885]]}, "definitions": "The barrier for holes is the channel's valence edge less the insulator's, and that for electrons is the insulator's conduction edge less the channel's. By our own rule, the glass's valence edge passes over one filled level for every 20 anions, which in oxides usually puts it 0.2 to 0.7 eV under the highest, and with nitrogen can put it further. Its conduction edge passes over up to as many empty levels that are spread over fewer than ten atoms.", "run_times": ["r²SCAN and HSE06 on the channel in our DFT code, 2 runs (3 to 12 atoms): 8 to 30 s each on 16 vCPUs (AMD EPYC, Intel Xeon).", "melt, quench and vibrations of the glass with PET-MAD, 6 runs (99 atoms): 1,661 to 1,949 s each on 4 vCPUs (AMD EPYC).", "r²SCAN relaxation of the glass in our DFT code, 6 runs (99 atoms): 117 to 983 s each on 16 vCPUs (AMD EPYC, Intel Xeon).", "levels of the glass in our DFT code, once with HSE06 and twice with dielectric-dependent PBE0, 6 runs (99 atoms): 325 to 671 s each on 16 vCPUs (AMD EPYC, Intel Xeon).", "melt and quench of the film with PET-MAD, 16 runs (122 atoms): 697 to 2,411 s each on 4 vCPUs (AMD EPYC, Intel Xeon).", "relaxation of the sheet on the film with PET-MAD and D3, 16 runs (158 atoms): 283 to 1,664 s each on 4 vCPUs (AMD EPYC, Intel Xeon).", "r²SCAN+rVV10 relaxation of the stack in our DFT code, 16 runs (158 atoms): 76 to 209 s each on 16 vCPUs (AMD EPYC)."]}